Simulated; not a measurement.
{"formula": "Ba2MgUO6", "space_group": "Fm-3m", "property": "pair of antisites", "of": {"defect": "Mg and U on each other's sites", "charge": 0}, "method": {"name": "r²SCAN supercell, relaxed in a fixed cell", "program": "dft", "known_error": "It wasn't checked against measurement; in our tests larger cells changed it by up to 0.52 eV, and may change it by more where the two atoms aren't neighbours or leave their sites."}, "notes": ["Two nearby atoms of unlike elements, from among Ba, Mg and U, were exchanged in a supercell of 60 atoms that repeats every 10.3 Å, and all atoms were relaxed in the fixed cell.", "Only the neutral defect was calculated, though in a crystal with a gap a charged one may cost less.", "The values leave out spin–orbit coupling.", "The remaining notes are on the crystal's structure and ground state.", "Where empty 5f levels set the gap, that in r²SCAN can be far narrower than a hybrid functional's, and we haven't tested it against measurement.", "With spin–orbit coupling a gap in r²SCAN is usually too narrow, so it needn't be nearer the real one than the gap without."], "caution": "Some of these results are doubtful; see the notes after them.", "values": {"energy_to_exchange_two_nearby_atoms_eV": 3.37}, "structure": {"cell": {"a": 8.391}, "sites": [["Ba", "8c", 0.25, 0.25, 0.25], ["Mg", "4a", 0, 0, 0], ["U", "4b", 0.5, 0.5, 0.5], ["O", "24e", 0.2518, 0, 0]], "relaxed_in": "r²SCAN", "starting_structure": "a calculated one from the Materials Project"}, "ground_state": {"method": "r²SCAN", "program": "dft", "energy_above_hull_meV_per_atom": 0, "magnetic_order": "none"}, "notes_on_the_results": {"notes": ["Those differ slightly, which adds to the error of any difference between the runs, and can by itself fail a check.", "The cheapest pair is Mg–U (4.20 Å), whose exchange takes 3.37 eV.", "The mean distance to the atoms that were nearest to each site goes from 2.11 to 2.05 Å with U on Mg's site (6 O) and from 2.08 to 2.14 Å with Mg on U's site (6 O, which end at 2.07 to 2.23 Å). The only distance that shortens by 0.4 Å or more, to under 3.6 Å, is Ba–Mg, from 3.63 to 3.22 Å.", "The crystal's gap in r²SCAN is 2.31 eV, and the swap leaves 8.0 electrons in it, about 0.5 eV above the valence band, and 2.0 empty states in it, about 1.6 eV above the valence band. Further empty levels lie down to about 0.2 eV under the conduction band, and further filled levels lie up to about 0.3 eV above the valence band.", "One Ba lies 7.0 Å away, about as far as the supercell reaches, yet its bond to one O, which is 4.7 Å from the defect, goes from 2.93 to 2.82 Å. So the distortion may be that of the defect and its copies together, and a lone one's may differ. A learned potential (PET-OMat) gave DFT its first guess, and found no other low minimum by pushing the atoms around this pair, leaving aside any in which it goes back. Further pairs were relaxed only with that potential, which puts Ba–Mg (3.63 Å) and Ba–U (3.63 Å) higher, though it can misrank them."]}, "run_times": {"this_property": ["The learned potential PET-OMat, relaxations of a supercell with an antisite pair (60 atoms, 3 defect positions): 1.9 min on 16 vCPUs (AMD EPYC).", "r²SCAN relaxation in a fixed cell, 2 runs (60 atoms, 8 k-points): 32 s (6 steps) and 33 s (7 steps) on 16 vCPUs (AMD EPYC).", "r²SCAN single point, 4 runs (60 atoms): from 22 s (8 k-points, spin-polarised) to 48 s (3×3×3 k-mesh) on 16 vCPUs (AMD EPYC), summing to 2.4 min.", "r²SCAN single point, 2 runs (10 atoms): 10 s (48 k-points) and 13 s (162 k-points) on 4 vCPUs (Intel Xeon).", "r²SCAN single point (60 atoms, 8 k-points, spin-polarised): 5.5 min on 16 vCPUs (AMD EPYC).", "Together these used 2.9 vCPU-hours.", "Its runs, timed or not, include those on the perfect crystal."]}}